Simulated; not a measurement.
{"formula": "CBrF3", "space_group": "P2_1/c", "property": "Bader charges", "method": {"name": "r²SCAN+rVV10, with Bader's analysis of the density", "program": "our DFT code", "known_error": "In our tests on over 100 crystals, our DFT code's and VASP's mean charges of an element differed by 0.01 e in the median, and by about 0.3 e at most, in perchlorates, where our DFT code's match a calculation with all the electrons."}, "notes": ["A Bader charge is not an oxidation state: in a salt it's usually smaller, and in an alloy it also counts how the atoms share the space.", "Our own script averages the atoms' charges, and gives any maximum of the density on a bond between two like atoms of a non-metal or metalloid to those atoms.", "The remaining notes are on the crystal's structure and ground state.", "In a crystal of molecules, the gap in r²SCAN+rVV10 was typically 35 to 45% narrower than by G₀W₀ in our tests."], "values": {"mean_charges_e": {"C": 2.01, "Br": 0.0, "F": -0.67}, "mean_basin_volumes_Å3": {"C": 3.2, "Br": 35.5, "F": 14.9}}, "structure": {"cell": {"a": 7.821, "b": 5.776, "c": 8.035, "beta": 112.58}, "sites": [["C", "4e", 0.1943, 0.1165, 0.3107], ["Br", "4e", 0.3482, 0.6121, 0.7579], ["F", "4e", 0.0303, 0.1284, 0.1751], ["F", "4e", 0.1687, 0.0602, 0.4594], ["F", "4e", 0.2743, 0.1769, 0.834]], "relaxed_in": "r²SCAN+rVV10", "starting_structure": "a measured one from the Crystallography Open Database"}, "ground_state": {"method": "r²SCAN+rVV10", "program": "our DFT code", "energy_above_hull_meV_per_atom": 86, "magnetic_order": "none"}, "run_times": {"this_property": ["Our DFT code, r²SCAN+rVV10 single point with Bader charges (20 atoms, 120 k-points): 12 s on 16 vCPUs (AMD EPYC)."]}}